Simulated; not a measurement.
{"formula": "Nb2NiSi2", "space_group": "C2/m", "property": "relaxed structure and formation energy", "method": {"name": "r²SCAN", "program": "dft", "known_error": "On alloys and other crystals with few anions or none in our tests, it missed measured formation enthalpies by 0.05 eV per atom and volumes by 1.5% on average. Its competing phases and elements may have used any of our builds. Put on one zero, their energies agreed within 0.13 meV per atom in nine of ten, but about one magnetic run in fifty ended in another state."}, "notes": ["A learned potential took the relaxation's first steps, and DFT finished it. No distortion of lower symmetry was looked for, except any that an order of spins or orbitals brings, so the crystal may be unstable against one.", "The hull is built from a list of measured and predicted phases of these elements, in the same method. Most of those were relaxed by a learned potential and then loosely by DFT, which in a few left the potential's cell as it was.", "In our tests the cohesive energies of 22 transition metals missed by 0.4 eV per atom on average, and a compound carries its elements' errors in proportion.", "The states at the Fermi level are averaged over about 0.1 eV.", "A label such as Nb1 counts that element's sites, in the structure's order.", "The formation energy is relative to bcc Nb, ferromagnetic fcc Ni and diamond Si."], "values": {"formation_energy_eV_per_atom": -0.742, "energy_above_hull_meV_per_atom": 25, "cohesive_energy_eV_per_atom": 6.11, "band_gap_eV": 0.0, "states_at_fermi_level_per_eV_per_atom": 0.17, "unenhanced_sommerfeld_coefficient_mJ_per_K2_per_mol_of_atoms": 0.4, "density_g_per_cm3": 7.04, "volume_Å3_per_atom": 14.18, "magnetic_order": "none", "dimensions_of_bonding": 3, "is_polar": false, "nearest_neighbours_Å": {"Ni–Si": 2.21, "Nb–Si": 2.61}, "neighbours": {"Nb1": "6 Si (2 at 2.61, 2 at 2.70 and 2 at 2.72 Å), 4 Ni (3 at 2.75 and 1 at 3.04 Å) and 5 Nb at 3.13 to 3.43 Å [1 more Si at 3.17 Å]", "Nb2": "6 Si at 2.64 to 2.81 Å, 2 Ni at 2.85 Å and 7 Nb at 3.15 to 3.43 Å", "Ni": "4 Si (2 at 2.21, 1 at 2.25 and 1 at 2.31 Å) and 6 Nb (3 at 2.75, 2 at 2.85 and 1 at 3.04 Å)", "Si1": "3 Ni (2 at 2.21 and 1 at 2.31 Å), 1 Si at 2.46 Å and 5 Nb (1 at 2.69, 2 at 2.70 and 2 at 2.72 Å)", "Si2": "1 Ni at 2.25 Å, 1 Si at 2.35 Å and 7 Nb at 2.61 to 2.81 Å"}, "shortest_distances_of_other_pairs_Å": {"Ni–Ni": 3.09}, "lowest_mixture_of_other_formulas": [{"formula": "Nb3Ni2Si3", "space_group": "Cmcm", "share_of_atoms": 0.8, "formation_energy_eV_per_atom": -0.749, "structure_is_from": "our own calculations"}, {"formula": "Nb5Si3", "space_group": "I4/mcm", "share_of_atoms": 0.114, "formation_energy_eV_per_atom": -0.738, "structure_is_from": "the Materials Project"}, {"formula": "NbSi2", "space_group": "P6_422", "share_of_atoms": 0.086, "formation_energy_eV_per_atom": -0.535, "structure_is_from": "the Materials Project"}], "energy_above_that_mixture_meV_per_atom": -12}, "structure": {"cell": {"a": 9.553, "b": 3.685, "c": 9.131, "beta": 118.12}, "sites": [["Nb", "4i", 0.0145, 0, 0.1779], ["Nb", "4i", 0.1933, 0, 0.6035], ["Ni", "4i", 0.2894, 0, 0.1506], ["Si", "4i", 0.3543, 0, 0.9372], ["Si", "4i", 0.4772, 0, 0.6156]], "relaxed_in": "r²SCAN", "before_relaxation": {"source": "a calculated one from the Open Quantum Materials Database", "space_group": "C2/m", "cell": {"a": 9.597, "b": 3.706, "c": 9.156, "beta": 118.15}, "sites": [["Nb", "4i", 0.0147, 0, 0.1782], ["Nb", "4i", 0.1929, 0, 0.6033], ["Ni", "4i", 0.2894, 0, 0.1506], ["Si", "4i", 0.3546, 0, 0.9367], ["Si", "4i", 0.476, 0, 0.6151]]}}, "notes_on_the_results": {"notes": ["The crystal lies 25 meV per atom above another structure of this formula, one from Alexandria in space group Immm. That structure has a formation energy of −0.766 eV per atom and 14.1 Å³ per atom, and is listed with 5 atoms in its primitive cell. On its own mesh of k-points, that structure's gap is zero in r²SCAN.", "No lower state came from starting with parallel spins.", "It has no gap, as the valence and conduction bands overlap, by at least 0.47 eV."]}, "run_times": {"relaxation_and_ground_state": ["The learned potential PET-OMat, first guess at the structure, which DFT may not use (10 atoms): 9 s on 4 vCPUs (AMD EPYC).", "r²SCAN single point, 2 runs (10 atoms): 10 s (240 k-points, light settings) and 13 s (72 k-points, spin-polarised) on 4 vCPUs.", "r²SCAN single point, 3 runs (10 atoms): from 6 s (240 k-points, spin-polarised, light settings) to 9 s (675 k-points) on 16 vCPUs (AMD EPYC), summing to 22 s.", "r²SCAN relaxation (10 atoms, 288 k-points, 6 steps): 12 s on 16 vCPUs (AMD EPYC).", "r²SCAN single point with band energies, 4 runs (10 atoms, 384 k-points): from 7 s (bands at 30 k-points) to 36 s (bands at 1,566 k-points) on 16 vCPUs, summing to 60 s.", "Together these used 27 vCPU-minutes."]}}